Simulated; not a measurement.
{"formula": "LiCl", "space_group": "Fm-3m", "property": "the gap in a hybrid whose share of exact exchange follows the crystal's screening", "method": {"name": "a dielectric-dependent hybrid, starting from the crystal as relaxed in r²SCAN", "program": "dft", "run_in": "DD-r²SCANH", "in_general": "DD-r²SCANH is r²SCAN with a share 1/ε∞ of exact exchange at every range. Elements beyond Ni bring spin–orbit coupling, except beside some lanthanides. Zero-point motion, narrowing wide gaps by up to 1 eV, is omitted. Allowing for both, over 39 solids (Riemelmoser et al., 2026, Nat. Commun. 17, 8323) its mean error was 0.1 eV for gaps under 4.5 eV and 0.4 above. HSE06 rivals it only below 2 eV. The DFT code gives the permittivity and the levels, and our own scripts find the band edges among them.", "caveats": ["This hybrid has no fitted number, but its authors chose r²SCAN as its base by agreement with measured band gaps, and this crystal may have been among those compared."]}, "notes": ["The DFT code calculated the crystal as relaxed in r²SCAN, with no atom moved, in the dielectric-dependent hybrid DD-r²SCANH, which here is r²SCAN with 35.4% exact exchange at every range.", "That share is the inverse of the electronic permittivity, which by perturbation theory in r²SCAN is 2.83."], "structure": {"cell": {"a": 5.113}, "sites": [["Li", "4a", 0, 0, 0], ["Cl", "4b", 0.5, 0.5, 0.5]], "relaxed_in": "r²SCAN", "starting_structure": "a measured one from the Crystallography Open Database"}, "values": {"band_gap_by_DD-r²SCANH_in_eV": 9.78, "excess_of_the_least_direct_gap_over_the_band_gap_by_DD-r²SCANH_in_eV": 0, "electronic_permittivity_by_r²SCAN": 2.83}, "notes_on_the_results": {"notes": ["Band gap in DD-r²SCANH, without spin–orbit coupling: 9.78 eV, direct, at Γ."]}, "run_times": {"this_calculation": ["r²SCAN DFPT permittivity and Born charges with their ground state (2 atoms, 7×7×7 k-mesh): 2 s on 4 vCPUs (Intel Xeon).", "r²SCAN-based global hybrid single point with band energies (2 atoms, 5×5×5 k-mesh, bands at 2 k-points): 20 s on 16 vCPUs (Intel Xeon).", "Together these used 5.5 vCPU-minutes."]}}